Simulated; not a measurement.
{"formula": "K2Np2O7", "space_group": "Imma", "property": "Mössbauer parameters", "of": {"nucleus": "237Np"}, "method": {"name": "r²SCAN", "program": "dft", "known_error": "In our tests its isomer shifts missed 6 measured ones by 6 mm/s on average, of a range of 92."}, "notes": ["The parameters are for atoms at rest. They are calculated with harder PAW data than usual. Velocities are for the γ ray of 59.54 keV. They are calculated without the U, on the structure and in the magnetic order that r²SCAN+U gave. The coupling is eQVzz, for the ground level's tabulated quadrupole moment Q of +3886 mb (Stone, IAEA, INDC(NDS)-0833, 2021). A site's number counts its element's sites in the structure's order.", "The isomer shift is against NpAl₂, from the density at the nucleus by a straight line that is fitted to the measured shifts of 6 sites. So few sites, of which only one is in a metal, make the known error itself unsure. The one of Np(VI) was missed by 16 mm/s when it was left out of the fit. We haven't compared this nucleus's calculated couplings with measured ones.", "Spin–orbit coupling is left out, which can move the gradients at and beside Np. In our tests it moved some heavy elements' by next to nothing, and Bi's in Bi₂Se₃ by over half.", "The gradients are those of the magnetic state, whose order, uneven filling of the orbitals or slight distortion can give a site a gradient or an asymmetry that the structure's symmetry forbids.", "The line was fitted to shifts from −57 to +35 mm/s, so one outside that range may be further off.", "The remaining notes are on the crystal's structure and ground state.", "The ground state's moments on neptunium are the spins alone, without the orbital moments that spin–orbit coupling brings. The real moments on neptunium, and their order, may be quite different, or they may vanish.", "With spin–orbit coupling a gap in r²SCAN+U is usually too narrow, so it needn't be nearer the real one than the gap without.", "r²SCAN+U can choose the wrong magnetic order, or give one to a crystal that really has none."], "caution": "The crystal's structure or ground state is in some doubt; see the notes after the results.", "structure": {"cell": {"a": 8.068, "b": 11.083, "c": 8.152}, "sites": [["K", "4a", 0, 0, 0], ["K", "4c", 0.25, 0.25, 0.25], ["Np", "4b", 0, 0, 0.5], ["Np", "4d", 0.25, 0.25, 0.75], ["O", "4e", 0, 0.25, 0.8302], ["O", "8h", 0, 0.0802, 0.3028], ["O", "16j", 0.2018, 0.1216, 0.5782]], "relaxed_in": "r²SCAN+U (U = 1 eV on Np)", "starting_structure": "a calculated one from the Alexandria database"}, "values": {"sites": {"Np1": {"isomer_shift_mm_per_s": -56, "quadrupole_coupling_mm_per_s": null}, "Np2": {"isomer_shift_mm_per_s": -61, "quadrupole_coupling_mm_per_s": null}}, "mean_isomer_shift_mm_per_s": -59}, "ground_state": {"method": "r²SCAN+U", "program": "dft", "energy_above_hull_meV_per_atom": 0, "magnetic_order": "ferrimagnetic"}, "notes_on_the_results": {"notes": ["At Np1 the calculation gives a quadrupole coupling eQVzz of +153.59 mm/s, from Vzz = +78.5 towards a neighbouring O and η = 0.37, with Vzz in 10²¹ V/m².", "At Np2 the calculation gives a quadrupole coupling eQVzz of −12.20 mm/s, from Vzz = −6.23 at 63° to its shortest bond (to O) and η = 0.64, with Vzz in 10²¹ V/m².", "No quadrupole coupling is given as a value, since the f shell may be partly filled, and this calculation can't be relied on for which of its orbitals are filled.", "No hyperfine field is given, since at Np it usually comes mostly from the 5f electrons' orbital moment, which needs spin–orbit coupling.", "The remaining notes are on the crystal's structure and ground state.", "The electrons with a U may settle in several states, and this is the lowest that a search found in this cell."]}, "run_times": {"this_property": ["r²SCAN single point (22 atoms, 3×3×3 k-mesh, spin-polarised): 76 s on 4 vCPUs (Intel Xeon).", "r²SCAN single point (22 atoms, 5×5×5 k-mesh, spin-polarised): 53 s on 16 vCPUs (Intel Xeon).", "r²SCAN single point with electric field gradients (22 atoms, 5×5×5 k-mesh, spin-polarised, 800 eV cutoff): 3.1 min on 16 vCPUs (Intel Xeon).", "Together these used 68 vCPU-minutes."]}}